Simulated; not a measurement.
{"formula": "BaSc2F8", "space_group": "C2", "property": "band gap under pressure", "method": {"name": "r²SCAN, from cells of slightly less and more volume with the shape and atoms relaxed, at 0 K", "program": "dft", "known_error": "In our tests of r²SCAN on nine mostly stiff crystals without moments, the gap's dE/d ln V was on average 1.0 eV from the measured one and its dE/dP 7 meV per GPa, though a soft crystal's error per GPa can be many times that."}, "notes": ["The remaining notes are on the crystal's structure and ground state.", "The gap of a halide in r²SCAN is typically 25 to 35% too narrow, by our tests."], "caution": "Some of these results are doubtful; see the notes after them.", "values": {"gap_slope_with_pressure_meV_per_GPa": 10.1, "gap_slope_with_log_volume_eV": -0.48, "least_direct_gap_slope_with_log_volume_eV": -0.46, "hydrostatic_bulk_modulus_GPa": 47.3}, "structure": {"cell": {"a": 14.132, "b": 4.801, "c": 4.908, "beta": 100.45}, "sites": [["Ba", "2a", 0, 0, 0], ["Sc", "4c", 0.1909, 0.6351, 0.7115], ["F", "4c", 0.0836, 0.4651, 0.8593], ["F", "4c", 0.0965, 0.8905, 0.5067], ["F", "4c", 0.2002, 0.3684, 0.4047], ["F", "4c", 0.2013, 0.9147, 0.0374]], "relaxed_in": "r²SCAN", "starting_structure": "a calculated one from the Alexandria database"}, "ground_state": {"method": "r²SCAN", "program": "dft", "energy_above_hull_meV_per_atom": 23, "band_gap_eV": 7.08, "magnetic_order": "none"}, "notes_on_the_results": {"notes": ["With 2% less and more volume (steps of 0.02 in ln V), and the shape and atoms relaxed, the pressure changes by +0.94 and −0.95 GPa, which is a bulk modulus of 47.3 GPa. Each 1% of volume changes a by 0.38%, b by 0.34% and c by 0.23%, and the angles too.", "The r²SCAN gap changes by +8 meV when squeezed and by −12 meV when stretched, so dE/d ln V is −0.48 eV and dE/dP is 10.1 meV per GPa.", "The least direct gap changes by +7 meV when squeezed and by −11 meV when stretched, so its dE/d ln V is −0.46 eV and its dE/dP is 9.7 meV per GPa.", "A slope of under 1 eV in the volume is within the method's error, so even its sign is unsure.", "The remaining notes are on the crystal's structure and ground state.", "Another structure of this formula, one built by analogy with a form of BaY₂F₈, in space group C2/m, lies 7 meV per atom below the crystal."]}, "run_times": {"this_property": ["r²SCAN relaxation in a fixed cell, 9 runs (11 atoms, 240 k-points): from 11 s (2 steps) to 24 s (5 steps) on 16 vCPUs (AMD EPYC), summing to 2.4 min.", "r²SCAN single point with band energies, 3 runs (11 atoms, 60 k-points, bands at 67 k-points): 18 to 19 s each on 4 vCPUs (AMD EPYC), summing to 56 s.", "Together these used 42 vCPU-minutes."]}}